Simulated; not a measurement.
{"formula": "Ba5Sm8Mn4O21", "space_group": "I4/m", "property": "phonon spectrum", "method": {"name": "harmonic phonons by finite displacements in r²SCAN+U", "program": "Our DFT code for the forces and phonopy 4.13 for the interpolation, with our own scripts for the force constants and sums", "known_error": "In our tests of r²SCAN on magnetic insulators, mostly with a U, the highest optical frequency at Γ, without any longitudinal shift, was typically 1% from the measured one and at worst 35% (17 crystals), and the entropy, which lacks the spins' part, up to 22% too low (4)."}, "notes": ["The force constants are from frozen waves at 8 distinct wavevectors, on a superlattice that is at least 11 Å across.", "Its magnetic state has less symmetry than its space group, as has any distortion that comes with it, which can split modes, and where it makes two kinds of one named point, the softer is listed.", "The LO–TO splitting is from Born charges and ε∞ found by perturbation theory in our DFT code with PBEsol+U, on the crystal as relaxed in PBEsol+U, with a U of 3.9 eV on Mn, so the longitudinal modes and the highest frequency are less sure than the rest.", "The optical frequencies at Γ are without the shift of the longitudinal modes.", "The sums over the modes are given whether or not the crystal survives to each temperature, and leave out anharmonicity, thermal expansion and the spins' part.", "The sums also lack the part of the 4f electrons that are held in the core.", "An instability between the calculated wavevectors could be missed, as could a weak one to a uniform strain.", "The Debye temperature is that of a Debye spectrum with the same mean frequency, and can lie far from the usual one, which rests on the sound waves.", "The dispersion's lines are in the reciprocal axes of the conventional cell, and run from Γ up to the wave that doubles the primitive cell. A point with * is interpolated, which is least sure for the lowest branches, and can make a real mode imaginary. At ζ = 0 the longitudinal modes have their shift for that direction. The moments make some equivalent directions unlike. Each line is only one of those, and its indices don't say which. Only the lowest and the highest modes are listed, and … stands for the rest.", "Wavevectors q are in the reciprocal axes of the conventional cell. After ≡ comes the shortest equivalent one.", "Our tests of these vibrations against measurement had no crystal with a partly filled 4f shell in the core.", "The remaining notes are on the crystal's structure and ground state.", "Sm is calculated as trivalent, with its 4f electrons held in the core, so their moment and levels are left out. Its PAW file is pslibrary's, regenerated with an added f projector that was set by agreement with VASP.", "Sm's empty 4f level may really lie below the conduction band, and narrow the gap.", "In our tests on oxides of divalent Mn or Ni, the gap in r²SCAN with a U was mostly too narrow, by up to 1.8 eV.", "r²SCAN+U can choose the wrong magnetic order, or give one to a crystal that really has none."], "structure": {"cell": {"a": 14.111, "c": 5.843}, "sites": [["Ba", "2a", 0, 0, 0], ["Ba", "8h", 0.1371, 0.4676, 0], ["Sm", "8h", 0.1687, 0.7529, 0], ["Sm", "8h", 0.3569, 0.5886, 0], ["Mn", "8h", 0.0402, 0.2514, 0], ["O", "2b", 0, 0, 0.5], ["O", "8h", 0.0341, 0.6245, 0], ["O", "16i", 0.047, 0.8213, 0.2487], ["O", "16i", 0.1477, 0.2594, 0.247]], "relaxed_in": "r²SCAN+U (U = 1.7 eV on Mn)", "starting_structure": "a measured one from the Crystallography Open Database"}, "values": {"has_imaginary_modes": false, "highest_frequency_cm-1": 599, "optical_frequencies_at_gamma_cm-1": [64, 65, 69, 69, 69, 71, 74, 74, 80, 81, 82, 82, 86, 87, 87, 95, 95, 97, 102, 107, 109, 109, 118, 126, 130, 130, 130, 138, 138, 138, 140, 148, 148, 149, 149, 153, 171, 174, 174, 174, 176, 180, 180, 180, 182, 182, 192, 192, 212, 217, 219, 219, 230, 240, 240, 240, 243, 245, 245, 248, 253, 262, 262, 273, 277, 282, 283, 283, 286, 292, 302, 302, 302, 321, 321, 321, 324, 333, 333, 338, 348, 350, 362, 362, 369, 373, 384, 384, 413, 413, 422, 430, 439, 440, 440, 444, 446, 463, 464, 464, 479, 484, 484, 528, 549, 556, 556, 559, 579, 586, 586], "highest_longitudinal_frequency_at_gamma_cm-1": 589, "frequencies_at_zone_boundary_cm-1": {"q = (1/2, 1/2, 0)": [38, 43, 44, 52, 68, 69, 70, 70, 73, 76, 78, 79, 80, 82, 85, 85, 89, 90, 90, 96, 98, 98, 104, 107, 113, 114, 118, 122, 126, 131, 134, 134, 135, 138, 145, 147, 151, 157, 159, 167, 170, 172, 174, 176, 178, 180, 182, 185, 192, 195, 198, 216, 217, 217, 225, 228, 233, 237, 238, 247, 248, 252, 253, 262, 263, 267, 268, 273, 279, 280, 282, 289, 295, 303, 305, 305, 320, 321, 333, 337, 337, 342, 346, 353, 357, 362, 363, 368, 386, 388, 404, 415, 417, 426, 427, 431, 441, 449, 450, 462, 463, 464, 470, 481, 508, 512, 535, 549, 550, 558, 571, 573, 590, 592], "q = (0, 0, 1) ≡ (1, 0, 0)": [50, 54, 54, 56, 56, 57, 59, 65, 73, 76, 80, 80, 80, 80, 81, 89, 89, 92, 96, 97, 102, 104, 104, 113, 120, 120, 120, 122, 122, 122, 122, 135, 139, 142, 142, 146, 146, 150, 153, 163, 169, 169, 175, 175, 177, 181, 181, 190, 190, 197, 204, 213, 217, 224, 225, 225, 228, 228, 247, 247, 247, 250, 253, 253, 260, 263, 271, 272, 274, 274, 296, 296, 297, 303, 306, 311, 327, 327, 329, 332, 332, 332, 345, 358, 360, 360, 360, 375, 397, 399, 401, 401, 422, 425, 425, 428, 428, 447, 447, 462, 463, 464, 483, 484, 511, 511, 531, 554, 554, 554, 575, 576, 576, 599], "q = (1/2, 0, 1/2)": [59, 59, 67, 68, 68, 71, 73, 74, 75, 75, 79, 81, 85, 90, 90, 94, 95, 96, 100, 101, 108, 109, 116, 116, 122, 122, 128, 136, 137, 139, 143, 144, 151, 151, 157, 162, 162, 164, 167, 168, 172, 176, 178, 193, 196, 197, 203, 204, 205, 206, 211, 215, 215, 221, 221, 233, 234, 238, 238, 242, 250, 253, 257, 259, 266, 274, 276, 290, 291, 294, 298, 310, 312, 322, 328, 336, 336, 343, 346, 357, 362, 367, 367, 373, 376, 379, 380, 384, 388, 389, 392, 392, 402, 410, 426, 429, 429, 434, 454, 457, 465, 466, 478, 508, 517, 520, 522, 539, 541, 545, 549, 557, 563, 575]}, "dispersion_cm-1": {"(ζ, 0, 0)": {"ζ = 0": [0, 0, 0, 64, 65, 69, 69, 69, 71, 74, 76, 80, 81, 82, 85, 86, 87, 89, "…", 559, 563, 579, 586, 589], "ζ = 1/2*": [30, 31, 59, 60, 61, 64, 66, 69, 73, 73, 76, 79, 80, 80, 83, "…", 556, 570, 576, 583, 596], "ζ = 1": [50, 54, 54, 56, 56, 57, 59, 65, 73, 76, 80, 80, 80, 80, 81, 89, 89, 92, 96, 97, "…", 554, 554, 554, 575, 576, 576, 599]}, "(ζ, ζ, 0)": {"ζ = 0": [0, 0, 0, 64, 65, 69, 69, 69, 71, 74, 76, 80, 81, 82, 85, 86, 87, 89, "…", 559, 563, 579, 586, 589], "ζ = 1/4*": [21, 25, 43, 57, 62, 67, 69, 70, 71, 76, 78, 79, 81, 82, 85, "…", 558, 568, 576, 588, 591], "ζ = 1/2": [38, 43, 44, 52, 68, 69, 70, 70, 73, 76, 78, 79, 80, 82, 85, "…", 558, 571, 573, 590, 592]}, "(0, 0, ζ)": {"ζ = 0": [0, 0, 0, 64, 65, 69, 69, 69, 74, 74, 79, 80, 81, 82, 82, 86, 87, 87, 95, 95, 97, 106, "…", 549, 556, 556, 559, 579, 586, 586], "ζ = 1/2*": [58, 58, 65, 68, 68, 72, 72, 72, 75, 75, 81, 81, 87, 92, 92, 92, 92, 97, 100, 104, 104, "…", 539, 541, 544, 544, 561, 561, 577], "ζ = 1": [50, 54, 54, 56, 56, 57, 59, 65, 73, 76, 80, 80, 80, 80, 81, 89, 89, 92, 96, 97, "…", 554, 554, 554, 575, 576, 576, 599]}}, "density_of_states": {"bin_width_cm-1": 40, "percent_of_modes": [0, 9, 12, 11, 10, 9, 8, 6, 7, 7, 6, 4, 3, 5, 3]}, "mean_frequency_cm-1": 259, "mean_frequency_by_element_cm-1": {"Ba": 92, "Sm": 150, "Mn": 221, "O": 349}, "debye_temperature_of_the_mean_frequency_K": 498, "widest_gap_cm-1": 0, "zero_point_energy_meV_per_atom": 48.3, "vibrational_free_energy_meV_per_atom": {"50 K": 48, "100 K": 45, "200 K": 32, "298 K": 9, "600 K": -100, "1000 K": -303}, "vibrational_entropy_J_per_K_mol_atoms": {"50 K": 2.4, "100 K": 7.8, "200 K": 18.1, "298 K": 26.1, "600 K": 42.1, "1000 K": 54.5}, "isochoric_heat_capacity_J_per_K_mol_atoms": {"50 K": 4.9, "100 K": 11.2, "200 K": 18.4, "298 K": 21.4, "600 K": 23.9, "1000 K": 24.6}, "isochoric_specific_heat_at_298_K_J_per_g_K": 0.332, "mean_on_site_force_constant_N_per_m": {"Ba": 83, "Sm": 243, "Mn": 184, "O": 130}, "rms_displacement_along_one_axis_at_298_K_Å": {"Ba": 0.094, "Sm": 0.065, "Mn": 0.074, "O": 0.093}, "rms_displacement_along_one_axis_at_0_K_Å": {"Ba": 0.039, "Sm": 0.03, "Mn": 0.041, "O": 0.061}, "rms_displacement_by_axis_at_298_K_Å": {"Ba": {"c": 0.094, "perpendicular to c": 0.094}, "Sm": {"c": 0.064, "perpendicular to c": 0.065}, "Mn": {"c": 0.072, "perpendicular to c": 0.075}, "O": {"c": 0.095, "perpendicular to c": 0.093}}}, "ground_state": {"method": "r²SCAN+U", "program": "our DFT code", "energy_above_hull_meV_per_atom": 0, "magnetic_order_without_4f_moments": "antiferromagnetic"}, "notes_on_the_results": {"notes": ["The zone's boundary is listed only where a wave doubles the cell. The softest mode there has 56% of its kinetic energy on Sm, 18% on O and 17% on Ba, and moves the atoms mostly along c. O moves furthest.", "The spectrum has no gap wider than 6 cm⁻¹.", "The forces are those of its calculated antiferromagnetic order at 0 K."]}, "run_times": {"this_property": ["Our DFT code, r²SCAN+U single point, 529 runs (spin-polarised): from 71 s (76 atoms, 24 k-points) to 19 min (152 atoms, 12 k-points) on 16 vCPUs, summing to 55 h.", "Our DFT code, PBEsol+U single point (76 atoms, 12 k-points, spin-polarised): 1.8 min on 16 vCPUs (Intel Xeon).", "Our DFT code, PBEsol+U single point (76 atoms, 40 k-points, spin-polarised): 3.6 min on 32 vCPUs (Intel Xeon).", "Our DFT code, PBEsol+U relaxation (76 atoms, 12 k-points, spin-polarised, 7 steps): 17 min on 16 vCPUs (Intel Xeon).", "Our DFT code, PBEsol+U single point with band energies (76 atoms, 40 k-points, bands at 53 k-points, spin-polarised): 13 min on 16 vCPUs (Intel Xeon).", "Our DFT code, PBEsol+U single point with band energies (76 atoms, 40 k-points, bands at 38 k-points, spin-polarised): 5.8 min on 32 vCPUs (Intel Xeon).", "Our DFT code, PBEsol+U DFPT permittivity and Born charges with their ground state (76 atoms, 18 k-points, 32-point k-mesh for the field's response in a reduced basis, spin-polarised): 46 min on 32 vCPUs (Intel Xeon).", "phonopy, phonon spectrum and thermal properties from given force constants (38 atoms): 18 s on 4 vCPUs (AMD EPYC).", "phonopy, phonon density of states from given force constants (38 atoms): 7 s on 4 vCPUs (AMD EPYC).", "phonopy, phonon dispersion from given force constants (38 atoms): 3 s on 4 vCPUs (AMD EPYC).", "Together these used 924 vCPU-hours."]}}